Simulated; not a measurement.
{"formula": "C18H8O2S2", "space_group": "P2_1/c", "property": "relaxed structure and formation energy", "method": {"name": "r²SCAN+rVV10", "program": "dft", "known_error": "On molecular and organic crystals with hydrogen in our tests, none with a Hubbard U, it put 14 formation energies 0.1 eV per atom below their measured enthalpies, and made volumes 5% too small, on average. Its competing phases and elements may have used any of our builds. Put on one zero, their energies agreed within 0.13 meV per atom in nine of ten, but about one magnetic run in fifty ended in another state."}, "notes": ["The hull is built from a list of measured and predicted phases of these elements, in the same method. Most of those were relaxed by a learned potential and then loosely by DFT, which in a few left the potential's cell as it was.", "The formation energy leaves out zero-point energy, which matters with so much hydrogen.", "The cohesive energy is relative to free atoms, and not to free molecules.", "An organic compound can lie far above the hull and still keep, since its bonds change only over high barriers.", "The groups are judged by their atoms' distances, and leave out bonds to metals.", "A label such as C1 counts that element's sites, in the structure's order.", "The formation energy is relative to graphite, H₂ molecules, O₂ molecules and orthorhombic S₈.", "Our list of phases has no other structure of this formula, so none was compared."], "caution": "Some of these results are doubtful; see the notes after them.", "values": {"formation_energy_eV_per_atom": -0.023, "energy_above_hull_meV_per_atom": 233, "cohesive_energy_eV_per_atom": 5.67, "band_gap_eV": 1.29, "gap_is_direct": false, "least_direct_gap_eV": 1.6, "density_g_per_cm3": 1.73, "volume_Å3_per_atom": 10.26, "magnetic_order": "none", "covalent_groups_of_non_metals_per_formula_unit": {"C18H8O2S2": 1}, "dimensions_of_bonding": 0, "is_polar": false, "nearest_neighbours_Å": {"C–H": 1.08, "C–O": 1.23, "C–C": 1.37, "C–S": 1.69}, "neighbours": {"C1, C2, C7 and C8": "3 C at 1.37 to 1.48 Å", "C3 and C6": "1 H at 1.08 Å and 2 C at 1.37 to 1.41 Å (C–C–C 120°)", "C4 and C5": "1 H at 1.08 Å, 1 C at 1.39 Å and 1 S at 1.69 Å (C–C–S 110 to 111°)", "C9": "1 O at 1.23 Å and 2 C at 1.48 Å", "H1, H2, H3 and H4": "1 C at 1.08 Å", "O": "1 C at 1.23 Å", "S": "2 C at 1.69 Å (95° apart)"}, "lowest_mixture_of_other_formulas": [{"formula": "C", "share_of_atoms": 0.567}, {"formula": "H2O", "space_group": "R-3", "share_of_atoms": 0.2, "formation_energy_eV_per_atom": -1.067, "structure_is_from": "the Materials Project"}, {"formula": "CH4", "space_group": "I-43m", "share_of_atoms": 0.167, "formation_energy_eV_per_atom": -0.258, "structure_is_from": "the Materials Project"}, {"formula": "S", "share_of_atoms": 0.067}], "energy_above_that_mixture_meV_per_atom": 233}, "structure": {"cell": {"a": 6.242, "b": 5.319, "c": 18.718, "beta": 97.91}, "sites": [["C", "4e", 0.0353, 0.0563, 0.1167], ["C", "4e", 0.0452, 0.1754, 0.8566], ["C", "4e", 0.0893, 0.686, 0.4402], ["C", "4e", 0.1008, 0.7192, 0.1979], ["C", "4e", 0.2387, 0.1193, 0.152], ["C", "4e", 0.2505, 0.2648, 0.8869], ["C", "4e", 0.2886, 0.594, 0.4691], ["C", "4e", 0.3709, 0.1334, 0.9416], ["C", "4e", 0.4131, 0.7318, 0.5295], ["H", "4e", 0.0266, 0.6441, 0.9616], ["H", "4e", 0.0862, 0.5468, 0.2273], ["H", "4e", 0.3161, 0.0635, 0.3676], ["H", "4e", 0.3363, 0.2207, 0.6414], ["O", "4e", 0.3389, 0.5794, 0.0553], ["S", "4e", 0.3255, 0.6, 0.7149]], "relaxed_in": "r²SCAN+rVV10", "before_relaxation": {"source": "a measured one from the Crystallography Open Database", "space_group": "P2_1/c", "cell": {"a": 6.25, "b": 5.447, "c": 19.18, "beta": 99.05}, "sites": [["C", "4e", 0.0353, 0.0667, 0.1166], ["C", "4e", 0.0412, 0.1597, 0.8565], ["C", "4e", 0.0918, 0.6887, 0.4406], ["C", "4e", 0.1124, 0.7391, 0.201], ["C", "4e", 0.2449, 0.1333, 0.1526], ["C", "4e", 0.2484, 0.2495, 0.8865], ["C", "4e", 0.2897, 0.5956, 0.4688], ["C", "4e", 0.3663, 0.1259, 0.9409], ["C", "4e", 0.4155, 0.7281, 0.5297], ["H", "4e", 0.04, 0.6652, 0.9592], ["H", "4e", 0.0936, 0.5928, 0.2263], ["H", "4e", 0.3043, 0.1053, 0.3686], ["H", "4e", 0.325, 0.2261, 0.6427], ["O", "4e", 0.345, 0.5902, 0.0551], ["S", "4e", 0.3269, 0.5763, 0.7149]]}}, "measured": ["Measured at 100 K: a = 6.250 Å, b = 5.447 Å, c = 19.180 Å and β = 99.05° (Djukic and Perepichka, Chemical Communications (Cambridge, United Kingdom), 2011; COD 7107085). The relaxed volume is 4.5% smaller. In the measured cell, the relaxed fractional coordinates put every atom but H within 0.14 Å of its measured place, and every H within 0.26 Å. A measured place of H is often rough, above all where it was found with X-rays, which hardly see H and put it too near the atom that it is bonded to."], "notes_on_the_results": {"notes": ["DFT reaches this structure both by itself and after a learned potential has taken the relaxation's first steps. No distortion of lower symmetry was looked for, except any that an order of spins or orbitals brings, so the crystal may be unstable against one.", "The strongest bonds, judged by their lengths, form separate C₁₈H₈O₂S₂ groups, and the shortest contact between those is H–H at 2.16 Å. Between atoms other than H it is C–O at 3.00 Å.", "No moments survive from a start with parallel spins.", "The band gap is indirect, from the zone-boundary point k = (0, 0.5, 0) to the zone-boundary point k = (0.5, 0, 0). The least direct gap lies at a point near k = (0.5, 0.45, 0). Here k is in the reciprocal axes of the conventional cell.", "In our tests on crystals of molecules, so narrow a gap in r²SCAN+rVV10 was typically 25 to 40% narrower than HSE06's, which may itself be too narrow."]}, "run_times": {"relaxation_and_ground_state": ["The learned potential PET-MAD, first guess at the structure, which DFT may not use (60 atoms): 26 s on 4 vCPUs (AMD EPYC).", "r²SCAN+rVV10 single point, 2 runs (60 atoms, 18 k-points, spin-polarised): 13 to 25 s each on 16 vCPUs.", "r²SCAN+rVV10 relaxation, 5 runs (60 atoms): from 7 s (18 k-points, 2 steps) to 27 s (18 k-points, 12 steps) on 16 vCPUs (AMD EPYC), summing to 69 s.", "r²SCAN+rVV10 single point with band energies, 3 runs (60 atoms, 18 k-points): from 12 s (bands at 37 k-points) to 16 s (bands at 69 k-points) on 16 vCPUs (AMD EPYC), summing to 41 s.", "Together these used 41 vCPU-minutes."]}}